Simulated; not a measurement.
{"formula": "Ni2PtSi4", "space_group": "R-3m", "property": "electric field gradients and quadrupole couplings", "method": {"name": "r²SCAN", "program": "dft", "known_error": "These runs use's own PAW data, which differ from the ground state's."}, "notes": ["The gradients are for atoms at rest. Vzz is the tensor's principal value of largest size. A site's number counts its element's sites in the structure's order.", "Spin–orbit coupling is left out, which can move the gradients at and beside Pt. In our tests it moved some heavy elements' by next to nothing, and Bi's in Bi₂Se₃ by over half.", "We haven't compared a gradient at Pt with measurement, so the known error doesn't cover it."], "caution": "Some of these results are doubtful; see the notes after them.", "structure": {"cell": {"a": 3.668, "c": 24.449}, "sites": [["Ni", "6c", 0, 0, 0.1029], ["Pt", "3a", 0, 0, 0], ["Si", "6c", 0, 0, 0.1964], ["Si", "6c", 0, 0, 0.3911]], "relaxed_in": "r²SCAN", "starting_structure": "a calculated one from the Alexandria database"}, "values": {"sites": {"Ni": {"Vzz_1e21_V_per_m2": null}, "Pt": {"Vzz_1e21_V_per_m2": -29.8, "asymmetry": 0.0, "Vzz_axis": "along c (towards a neighbouring Ni)"}, "Si1": {"Vzz_1e21_V_per_m2": -0.27, "asymmetry": 0.0}, "Si2": {"Vzz_1e21_V_per_m2": 2.33, "asymmetry": 0.0}}}, "ground_state": {"method": "r²SCAN", "program": "dft", "energy_above_hull_meV_per_atom": 2, "magnetic_order": "none"}, "notes_on_the_results": {"notes": ["In 10²¹ V/m², Vzz comes out as −0.32 (asymmetry 0.00) at Ni. That isn't given as a value, since it changes much with the k-points.", "By Löwdin's projections in the DFT code, Pt's d orbitals hold 8.96 electrons, and dxy + dx²−y² − (dxz + dyz)/2 − dz² is +0.07, with z along the axis of Vzz. These counts move charge from anions to cations, so they compare only between sites with like neighbours, and to about 0.03 electron. A positive imbalance makes Vzz more positive, but uneven p orbitals, which aren't counted, often outweigh it.", "The gradient at Pt is what is left of large parts that cancel.", "At Si1 and Si2, a coarser mesh of k-points may change the gradient by up to a quarter, or by 0.04 × 10²¹ V/m² where it is small."]}, "run_times": {"this_property": ["r²SCAN single point with electric field gradients (7 atoms, 5,324 k-points): 63 s on 4 vCPUs (Intel Xeon).", "r²SCAN single point with electric field gradients on a coarser k-mesh as a check (7 atoms, 2,700 k-points): 34 s on 4 vCPUs (Intel Xeon).", "r²SCAN single point (7 atoms, 968 k-points): 13 s on 4 vCPUs (AMD EPYC).", "Together these used 7.3 vCPU-minutes."]}}